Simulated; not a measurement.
{"formula": "IrCuSn4", "space_group": "I4/mcm", "property": "electric field gradients and quadrupole couplings", "method": {"name": "r²SCAN", "program": "dft", "known_error": "These runs use's own PAW data, which differ from the ground state's."}, "notes": ["The gradients are for atoms at rest. Vzz is the tensor's principal value of largest size. A coupling is the size of eQVzz/h, for the isotope's tabulated quadrupole moment Q (Stone, IAEA, INDC(NDS)-0833, 2021).", "Spin–orbit coupling is left out, which can move the gradients at and beside Ir and Sn. In our tests it moved some heavy elements' by next to nothing, and Bi's in Bi₂Se₃ by over half.", "The remaining notes are on the crystal's structure and ground state.", "r²SCAN puts grey tin, the reference for Sn, about 0.1 eV per atom too far below white tin, the metal (against the real difference in Mehl et al., arXiv:2010.07168). So a metal's formation energy can be about 0.1 eV too high for each Sn atom, as our fit to measured intermetallics also finds, with a wide scatter. That changes its energy above the hull only where elemental Sn is a competing phase."], "caution": "Some of these results are doubtful; see the notes after them.", "values": {"sites": {"Ir": {"Vzz_1e21_V_per_m2": 0.77, "asymmetry": 0.0, "Vzz_axis": "along c (towards a neighbouring Cu)", "isotope": "191Ir", "quadrupole_coupling_size_MHz": 15.2, "highest_NQR_line_MHz": 7.6}, "Cu": {"Vzz_1e21_V_per_m2": -4.34, "asymmetry": 0.0, "isotope": "63Cu", "quadrupole_coupling_size_MHz": 23.1, "highest_NQR_line_MHz": 11.5}, "Sn": {"Vzz_1e21_V_per_m2": -4.28, "asymmetry": 0.93}}}, "structure": {"cell": {"a": 6.617, "c": 11.175}, "sites": [["Ir", "4a", 0, 0, 0.25], ["Cu", "4c", 0, 0, 0], ["Sn", "16l", 0.1575, 0.6575, 0.1326]], "relaxed_in": "r²SCAN", "starting_structure": "a calculated one from the Alexandria database"}, "ground_state": {"method": "r²SCAN", "program": "dft", "energy_above_hull_meV_per_atom": 85, "magnetic_order": "none"}, "notes_on_the_results": {"notes": ["At Ir, a coarser mesh of k-points changes the gradient by 7%.", "By Löwdin's projections in the DFT code, Ir's d orbitals hold 8.18 electrons, and dxy + dx²−y² − (dxz + dyz)/2 − dz² is −0.10, with z along the axis of Vzz. These counts move charge from anions to cations, so they compare only between sites with like neighbours, and to about 0.03 electron. A positive imbalance makes Vzz more positive, but uneven p orbitals, which aren't counted, often outweigh it.", "The gradient at Ir is less sure than the known error says.", "At Cu and Sn, a coarser mesh of k-points may change the gradient by up to a quarter, or by 0.04 × 10²¹ V/m² where it is small.", "Where the asymmetry is near 1, Vzz's sign and axis say little."]}, "run_times": {"this_property": ["r²SCAN single point with electric field gradients (12 atoms, 800 k-points): 2.5 min on 4 vCPUs (Intel Xeon).", "r²SCAN single point with electric field gradients on a coarser k-mesh as a check (12 atoms, 432 k-points): 40 s on 4 vCPUs (Intel Xeon).", "r²SCAN single point (12 atoms, 432 k-points): 72 s on 4 vCPUs (Intel Xeon).", "Together these used 17 vCPU-minutes."]}}